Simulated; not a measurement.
{"formula": "LaTi0.5Sc0.5O3", "space_group": "Pnma", "property": "random alloy", "of": {"alloy": "LaTi1-xScxO3", "x": 0.5}, "method": {"name": "r²SCAN+U (U = 1.4 eV on Ti) on a special quasirandom cell of 80 atoms, at 0 K and without the entropy of mixing; the gap is HSE06's without spin–orbit coupling, from that cell's highest filled level to its lowest empty one", "program": "The DFT code, and icet 4.0 for the arrangement", "known_error": "In our tests on seven magnetic oxides of Ti or V, HSE06's gap was 0.9 to 2.2 eV wider than the measured one."}, "notes": ["The gap is that of one small arrangement, whose outermost levels may lie on a few atoms, so it can differ in a larger cell.", "HSE06 can hold up the moments of an open d shell, and open a false gap in a compound that is really a metal, or make a real gap far too wide.", "r²SCAN+U can choose the wrong magnetic order for an end member, or give one to a crystal that really has none.", "The distances are means over each shared site's 6 nearest atoms.", "The formation energy is relative to double hcp La, hcp Sc (ferromagnetic in r²SCAN, unlike the real metal; the moments lower that metal by about 40 meV per Sc atom), Ti's fitted energy and O₂'s fitted energy."], "caution": "Some of these results are doubtful; see the notes after them.", "structure": {"cell": {"a": 5.718, "b": 8.011, "c": 5.661}, "sites": [["La", "4c", 0.0482, 0.25, 0.4905], [{"Ti": 0.5, "Sc": 0.5}, "4a", 0, 0, 0], ["O", "4c", 0.4794, 0.25, 0.5919], ["O", "8d", 0.2024, 0.5476, 0.7066]], "relaxed_in": "r²SCAN+U", "starting_structure": "one between the relaxed LaTiO3 and LaScO3, both begun in the structure of LaTiO3, which is a measured one from the Crystallography Open Database"}, "values": {"band_gap_eV": 2.15, "mixing_energy_meV_per_atom": 3.5, "interaction_parameter_eV_per_shared_site": 0.069, "formation_energy_eV_per_atom": -3.746, "net_spin_moment_μB_per_atom": 0.0, "mean_sizes_of_spin_moments_in_atomic_spheres_μB": {"Ti": 0.66}, "density_g_per_cm3": 5.98, "volume_Å3_per_atom": 12.97, "volume_above_vegards_law_percent": 0.0, "mean_nearest_neighbour_distances_Å": {"Ti–O": 2.06, "Sc–O": 2.1}}, "ground_state": {"method": "r²SCAN+U", "program": "dft", "energy_above_hull_meV_per_atom": 3}, "notes_on_the_results": {"notes": ["The cell's spins were started in the antiferromagnetic order that was found for LaTiO3, with its ions' orbitals filled as in the end members. No other start was tried, so a lower state may exist, and a real alloy's spins may be disordered. The mixing energy is taken from each end member's own lowest state, which for LaScO3 has no moments.", "A U can give moments to a compound with one d electron that really has none, as it does the metal SrVO₃, and VO₂, whose ions really pair. An end member here has similarly small moments, so the alloy's values may share that doubt.", "The structure is the supercell's average, in LaTiO3's symmetry, and the atoms lie up to 0.10 Å from its sites. A learned potential took the relaxation's first steps, and DFT finished it."]}, "run_times": {"this_property": ["r²SCAN+U single point, 11 runs (20 atoms): from 8 s (72 k-points, light settings) to 18 s (90 k-points, spin-polarised, light settings) on 4 vCPUs (AMD EPYC), summing to 2.7 min.", "r²SCAN+U single point, 20 runs (spin-polarised): from 9 s (20 atoms, 72 k-points, light settings) to 35 s (20 atoms, 150 k-points) on 16 vCPUs (AMD EPYC), summing to 6.9 min.", "r²SCAN+U search for the lowest filling of the orbitals, 2 runs (20 atoms, 18 k-points, spin-polarised, light settings): 11 to 94 s each on 4 vCPUs (AMD EPYC).", "r²SCAN+U relaxation, 3 runs (20 atoms, spin-polarised): from 22 s (36 k-points, 8 steps) to 52 s (72 k-points, 9 steps) on 16 vCPUs (AMD EPYC), summing to 1.7 min.", "r²SCAN+U single point with band energies, 2 runs (20 atoms, 150 k-points, spin-polarised): 21 s (bands at 43 k-points) and 26 s (bands at 96 k-points) on 16 vCPUs (AMD EPYC).", "The learned potential PET-MAD, first guess at the structure, which DFT may not use (20 atoms): 11 s on 4 vCPUs (AMD EPYC).", "r²SCAN single point, 3 runs (20 atoms): from 16 s (36 k-points, spin-polarised) to 19 s (150 k-points) on 4 vCPUs (AMD EPYC), summing to 52 s.", "r²SCAN relaxation, 2 runs (20 atoms, 5 steps): 16 s (24 k-points) and 17 s (36 k-points) on 4 vCPUs (AMD EPYC).", "r²SCAN single point with band energies, 3 runs (20 atoms, 150 k-points): from 9 s (bands at 19 k-points) to 12 s (bands at 72 k-points) on 16 vCPUs (AMD EPYC), summing to 31 s.", "The learned potential PET-OMat, relaxations of the shaken end members, with the choice of their supercell (80 atoms): 33 s on 4 vCPUs (Intel Xeon).", "icet and the learned potential PET-OMat, search for a special quasirandom structure, and its relaxation to start DFT from (80 atoms): 34 s on 4 vCPUs (Intel Xeon).", "r²SCAN+U relaxation (80 atoms, 12 k-points, spin-polarised, 6 steps): 5.0 min on 16 vCPUs (AMD EPYC).", "r²SCAN+U single point (80 atoms, 48 k-points, spin-polarised): 6.9 min on 16 vCPUs (AMD EPYC).", "r²SCAN+U single point with band energies, 2 runs (80 atoms, 48 k-points, spin-polarised): 11 min (bands at 22 k-points) and 15 min (bands at 81 k-points) on 16 vCPUs (AMD EPYC).", "HSE06 single point with band energies (80 atoms, 4 k-points, bands at 1 k-point, spin-polarised): 2.7 min on 32 vCPUs (AMD EPYC).", "Together these used 15 vCPU-hours.", "Its runs, timed or not, include those on its pure end members."]}}